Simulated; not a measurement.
{"formula": "Ba2LaRh", "space_group": "R3m", "property": "electric field gradients and quadrupole couplings", "method": {"name": "r²SCAN", "program": "dft", "known_error": "In our tests on 74 crystals, none a known magnet or with a U, 83 quadrupole couplings lay typically 10% from the measured ones, but small ones can be far off, and in four salts with nearly degenerate d orbitals Fe's Mössbauer splittings were mostly 1.6 to 3 times too large."}, "notes": ["The gradients are for atoms at rest. Vzz is the tensor's principal value of largest size. A coupling is the size of eQVzz/h, for the isotope's tabulated quadrupole moment Q (Stone, IAEA, INDC(NDS)-0833, 2021). A site's number counts its element's sites in the structure's order.", "The remaining notes are on the crystal's structure and ground state.", "r²SCAN can give a metal moments that are too large, or that the real one lacks, and can choose the wrong order."], "caution": "Some of these results are doubtful; see the notes after them.", "structure": {"cell": {"a": 4.33, "c": 32.696}, "sites": [["Ba", "3a", 0, 0, 0], ["Ba", "3a", 0, 0, 0.2109], ["La", "3a", 0, 0, 0.4322], ["Rh", "3a", 0, 0, 0.7265]], "relaxed_in": "r²SCAN", "starting_structure": "a calculated one from the Alexandria database"}, "values": {"sites": {"Ba1": {"Vzz_1e21_V_per_m2": -1.35, "asymmetry": 0.0, "isotope": "137Ba", "quadrupole_coupling_size_MHz": 7.7, "highest_NQR_line_MHz": 3.85}, "Ba2": {"Vzz_1e21_V_per_m2": null}, "La": {"Vzz_1e21_V_per_m2": 2.79, "asymmetry": 0.0, "Vzz_axis": "along c", "isotope": "139La", "quadrupole_coupling_size_MHz": 13.9, "highest_NQR_line_MHz": 2.98}, "Rh": {"Vzz_1e21_V_per_m2": -3.68, "asymmetry": 0.0}}}, "ground_state": {"method": "r²SCAN", "program": "dft", "energy_above_hull_meV_per_atom": 94, "magnetic_order": "ferromagnetic", "kind_of_order_is_decided_in_this_method": false}, "notes_on_the_results": {"notes": ["The run for the nuclei lost most of the crystal's weak moments, so its values aren't those of the magnetic state.", "In 10²¹ V/m², Vzz comes out as −2.56 (asymmetry 0.00) at Ba2. That isn't given as a value, since it changes much with the k-points.", "At La, a coarser mesh of k-points changes the gradient by 15%.", "At Ba1 and Rh, a coarser mesh of k-points may change the gradient by up to a quarter, or by 0.04 × 10²¹ V/m² where it is small.", "The remaining notes are on the crystal's structure and ground state.", "The magnetic order is undecided, since a rougher run with opposed spins, which are slight within the atomic spheres, ended near or below parallel spins and wasn't followed up."]}, "run_times": {"this_property": ["r²SCAN single point with electric field gradients, 2 runs (4 atoms, spin-polarised): 7.8 min (2,700 k-points) and 15 min (6,272 k-points) on 16 vCPUs (Intel Xeon)."]}}